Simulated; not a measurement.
{"formula": "Cr2S3", "space_group": "R-3", "property": "dielectric response", "method": {"name": "PBEsol+U (U = 2.8 eV on Cr) perturbation theory, at 0 K, in its magnetic order", "program": "dft", "known_error": "In our tests of PBEsol on magnetic insulators, nearly all with a U, the electronic permittivity was typically 17% above the measured one (17 crystals, whose mean errors ran from 5 to 40%), and the static one typically 15% off, mostly too high, and at worst by about 43% (19, many measured at room temperature)."}, "notes": ["The indices and the reflectance, at normal incidence, hold well below the gap and above the vibrations, and the polarisability is by Clausius and Mossotti's relation. A single permittivity is a mean over directions, and the single index and the reflectance follow from the mean electronic permittivity. The principal indices are listed lowest first, and the birefringence is their spread.", "Tensors have x along a and y in the plane of a and b, and a Born tensor is that of the atom at its site's listed position, with a row for each direction of the field. An element's sites are numbered in the structure's order.", "The listed frequencies are harmonic, at Γ and transverse, with each degenerate set given once. Stability away from Γ wasn't calculated.", "The remaining notes are on the crystal's structure and ground state.", "r²SCAN can choose the wrong magnetic order, or give one to a crystal that really has none."], "caution": "Some of these results are doubtful; see the notes after them.", "values": {"static_permittivity": 17.6, "electronic_permittivity": 14.6, "ionic_permittivity": 2.94, "refractive_index": 3.83, "principal_refractive_indices": [3.813, 3.813, 3.854], "birefringence": 0.041, "reflectance_below_the_gap": 0.343, "electronic_polarisability_Å3_per_formula_unit": 16.7, "static_permittivity_tensor": [[17.1, 0, 0], [0, 17.1, 0], [0, 0, 18.5]], "electronic_permittivity_tensor": [[14.5, 0, 0], [0, 14.5, 0], [0, 0, 14.9]], "born_charges_e": [{"site": "Cr1", "mean": 2.76, "tensor": [[1.56, 0.11, 0], [-0.11, 1.56, 0], [0, 0, 5.15]]}, {"site": "Cr2", "mean": 2.0, "tensor": [[2.57, -1.22, 0], [1.22, 2.57, 0], [0, 0, 0.86]]}, {"site": "Cr3", "mean": 2.19, "tensor": [[2.55, 0.35, 0], [-0.35, 2.55, 0], [0, 0, 1.47]]}, {"site": "S", "mean": -1.52, "tensor": [[-1.14, 0.63, 0.26], [0.49, -1.93, -0.33], [0.3, -0.63, -1.49]]}], "infrared_active_frequencies_cm-1": [157, 162, 220, 226, 269, 306, 332, 334, 366, 367], "permittivity_that_each_adds": [0.1, 0.0, 0.15, 0.67, 0.23, 0.0, 0.02, 0.04, 0.52, 1.21], "other_optical_frequencies_cm-1": [168, 186, 257, 284, 301, 309, 349, 356], "highest_polar_longitudinal_frequency_cm-1": 391}, "measured": ["Measured: highest zone-centre phonon 363.5 cm⁻¹ (powder, Raman)."], "structure": {"cell": {"a": 5.957, "c": 16.807}, "sites": [["Cr", "3a", 0, 0, 0], ["Cr", "3b", 0, 0, 0.5], ["Cr", "6c", 0, 0, 0.1735], ["S", "18f", 0.0058, 0.3247, 0.0867]], "relaxed_in": "r²SCAN", "starting_structure": "a calculated one from the Materials Project"}, "ground_state": {"method": "r²SCAN", "program": "dft", "energy_above_hull_meV_per_atom": 0, "magnetic_order": "ferrimagnetic", "kind_of_order_is_decided_in_this_method": false}, "notes_on_the_results": {"notes": ["Perturbation theory here doesn't take r²SCAN with spin, so the crystal was relaxed again in PBEsol+U, with a U of 2.8 eV on Cr. These results are for that crystal, and the structure that is given is the one from which it began. The new cell is 0.8% smaller, and its gap on the k-mesh is 0.36 eV.", "Of the 2.94 that the ions add to the mean permittivity, 1.21 comes from the vibration at 367 cm⁻¹ (kinetic energy 59% S and 41% Cr), 0.67 from that at 226 cm⁻¹ (68% Cr and 32% S) and 0.52 from that at 366 cm⁻¹ (69% S and 31% Cr). The lowest vibration that adds 0.1 or more is at 220 cm⁻¹ (63% Cr and 37% S), and adds 0.15. The polar vibrations' mean frequency, weighted by what each adds and taken over inverse squares, is 294 cm⁻¹. That leaves out those under 162 cm⁻¹, which together add only 0.10.", "The lowest optical vibration's kinetic energy is 61% Cr and 39% S, and the highest one's 59% S and 41% Cr.", "With so narrow a gap the electronic permittivity can be far off.", "The structure's symmetry forbids piezoelectricity.", "A separate calculation in HSE06, on the structure that is given, gave a mean electronic permittivity of 9.38. HSE06 was usually the nearer to measurement in our tests on magnets, so this record's electronic permittivity and indices may be too high by more than its known error says. But with so narrow a gap HSE06's can be far off too.", "The remaining notes are on the crystal's structure and ground state.", "The magnetic order is undecided, since the runs disagree on how the lowest states rank. Its opposed Cr moments are equal, as in an antiferromagnet, and it counts as ferrimagnetic only because no symmetry relates their sites.", "Against the structure on which the magnetic orders were first compared, the lowest one's relaxation strains the crystal by up to 1.1% and shifts atoms by up to 0.08 Å.", "Without a U, the gap in r²SCAN of a compound with moments on an open d shell can be several times too narrow."]}, "run_times": {"this_property": ["PBEsol+U single point, 14 runs (10 atoms, spin-polarised): from 3 s (50 k-points, light settings) to 67 s (4×4×4 k-mesh) on 4 vCPUs, summing to 3.8 min.", "PBEsol+U search for the lowest filling of the orbitals, 2 runs (10 atoms, 16 k-points, spin-polarised, light settings): 4 to 5 s each on 4 vCPUs.", "PBEsol+U relaxation (10 atoms, 100 k-points, spin-polarised, 4 steps): 14 s on 16 vCPUs (Intel Xeon).", "PBEsol+U single point with band energies (10 atoms, 245 k-points, bands at 146 k-points, spin-polarised): 19 s on 16 vCPUs (Intel Xeon).", "PBEsol+U single point with band energies (10 atoms, 245 k-points, bands at 3 k-points, spin-polarised): 11 s on 4 vCPUs (AMD EPYC).", "PBEsol+U DFPT Γ-point phonons, permittivity and Born charges with their ground state (10 atoms, 245 k-points, 384-point k-mesh for the field's response in a reduced basis, spin-polarised): 11 min on 16 vCPUs (Intel Xeon).", "Together these used 3.4 vCPU-hours."]}}